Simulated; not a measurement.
{"formula": "YAg2InO4", "space_group": "P-3m1", "property": "effective masses", "method": {"name": "r²SCAN without spin–orbit coupling or phonons, as the bare bands' conductivity masses, averaged over each edge's carriers at 300 K", "program": "The DFT code and BoltzTraP2 26.3.1"}, "notes": ["A carrier's mass is the harmonic mean over directions.", "The distance to the next band is the least at one k-point, among the states within 0.1 eV of the edge.", "Spin–orbit coupling on its heavy atoms can change the masses markedly.", "Coordinates of k are in the reciprocal axes of the conventional cell.", "The remaining notes are on the crystal's structure and ground state.", "r²SCAN puts Cu's and Ag's filled d levels too high, so such a compound's gap is typically 0.8 to 1.5 eV too narrow, and can close."], "caution": "Some of these results are doubtful; see the notes after them.", "structure": {"cell": {"a": 3.399, "c": 12.514}, "sites": [["Ag", "2d", "1/3", "2/3", 0.2523], ["Y", "1a", 0, 0, 0], ["In", "1b", 0, 0, 0.5], ["O", "2d", "1/3", "2/3", 0.0874], ["O", "2d", "1/3", "2/3", 0.4185]], "relaxed_in": "r²SCAN", "starting_structure": "a calculated one from the Open Quantum Materials Database"}, "values": {"electron_mass_mₑ": 0.42, "electron_masses_by_direction_mₑ": {"in the ab plane": 0.37, "along c": 0.54}, "electron_density_of_states_mass_mₑ": 0.41, "effective_density_of_conduction_states_at_300_K_per_cm3": 6.5e+18, "conduction_bottom_at": "Γ", "distance_to_the_next_conduction_band_eV": 2.18, "hole_mass_mₑ": 1.7, "hole_masses_by_direction_mₑ": {"in the ab plane": 1.4, "along c": 2.8}, "hole_density_of_states_mass_mₑ": 9.0, "effective_density_of_valence_states_at_300_K_per_cm3": 6.8e+20, "valence_top_at": "near k = (0.42, 0.17, 0.5)", "distance_to_the_next_valence_band_eV": 0.0}, "ground_state": {"method": "r²SCAN", "program": "dft", "energy_above_hull_meV_per_atom": 20, "magnetic_order": "none"}, "notes_on_the_results": {"notes": ["The gap of these bands, 1.17 eV, is well under HSE06's with spin–orbit coupling, 2.05, so their edges may be other states than the real ones, or have other shapes."], "on_the_method": {"known_error": "These bands' gap is far from HSE06's, which our tests don't cover, and a light band's mass can then be off by a factor of two or more."}}, "run_times": {"this_property": ["r²SCAN single point with band energies, 2 runs (8 atoms, 98 k-points): 5 s (bands at 1 k-point) and 11 s (bands at 69 k-points) on 4 vCPUs (AMD EPYC).", "r²SCAN single point with band energies, 4 runs (8 atoms, 98 k-points): from 7 s (bands at 263 k-points) to 18 s (bands at 320 k-points) on 16 vCPUs (AMD EPYC), summing to 41 s.", "BoltzTraP2, band interpolation and Boltzmann transport (8 atoms, 3 bands, 532 irreducible k-points): 8 s on 4 vCPUs (AMD EPYC).", "Together these used 13 vCPU-minutes."]}}